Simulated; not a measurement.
{"formula": "Ba2Lu(BO3)2Cl", "space_group": "P2_1/m", "property": "Bader charges", "method": {"name": "r²SCAN, with Bader's analysis of the density", "program": "our DFT code", "known_error": "In our tests on over 100 crystals, our DFT code's and VASP's mean charges of an element differed by 0.01 e in the median, and by about 0.3 e at most, in perchlorates, where our DFT code's match a calculation with all the electrons."}, "notes": ["A Bader charge is not an oxidation state: in a salt it's usually smaller, and in an alloy it also counts how the atoms share the space.", "Our own script averages the atoms' charges, and gives any maximum of the density on a bond between two like atoms of a non-metal or metalloid to those atoms.", "The remaining notes are on the crystal's structure and ground state.", "The gap in r²SCAN is typically 20 to 30% too narrow, by our tests."], "values": {"mean_charges_e": {"Ba": 1.62, "Lu": 2.28, "B": 2.4, "O": -1.58, "Cl": -0.83}, "mean_basin_volumes_Å3": {"Ba": 24.7, "Lu": 11.6, "B": 1.7, "O": 15.2, "Cl": 32.3}}, "structure": {"cell": {"a": 6.388, "b": 5.271, "c": 11.229, "beta": 96.27}, "sites": [["Ba", "2e", 0.0903, 0.25, 0.2036], ["Ba", "2e", 0.3445, 0.25, 0.5771], ["Lu", "2e", 0.3488, 0.25, 0.9151], ["B", "2e", 0.6223, 0.25, 0.2707], ["B", "2e", 0.7902, 0.25, 0.9292], ["O", "2e", 0.4769, 0.25, 0.3521], ["O", "2e", 0.9952, 0.25, 0.9094], ["O", "4f", 0.2933, 0.5259, 0.7669], ["O", "4f", 0.3265, 0.5299, 0.064], ["Cl", "2e", 0.8522, 0.25, 0.5874]], "relaxed_in": "r²SCAN", "starting_structure": "a calculated one from the Materials Project"}, "ground_state": {"method": "r²SCAN", "program": "our DFT code", "energy_above_hull_meV_per_atom": 0, "magnetic_order": "none"}, "run_times": {"this_property": ["Our DFT code, r²SCAN single point with Bader charges (24 atoms, 108 k-points): 18 s on 16 vCPUs (Intel Xeon)."]}}